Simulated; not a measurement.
{"material": "amorphous SiO₂/largely crystalline HfO₂ with an oxide layer of 75% Lu and 25% La", "family": "dipole layers between amorphous silica and largely crystalline hafnia", "design": {"dopant": "La", "codopant": "Lu", "share": 75}, "added_cations_1e14_per_cm2": {"La": 1.81, "Lu": 5.44}, "method": "Learned potentials made this structure. NEP89 quenched the two films, and PET-MAD relaxed them, and then, with every mass set to 25 u, melted the middle of the stack at 5000 K, held it at 3200 K for 4.5 ps, cooled it to 1400 K in 9 ps and then to 100 K, and relaxed it. r²SCAN at 500 eV (PAW, Γ point, dipole correction) then relaxed it for up to 12 steps, towards 0.12 eV/Å. Atoms tagged 0 stayed where the potentials put them, and those tagged 2 moved as one body. The undoped stacks' and crystalline oxides' values were calculated beforehand in the DFT code, with the same PAW files. A threshold shift is the vacuum step of a blank, which is the same stack with a layer of HfO₂, less this stack's.", "check_against_measurements": "This method missed its check: for six elements, differences between mean shifts were 0.32 V off, where 0.25 was allowed and predicting no change gives 0.44. That supports a large change's direction, and not its size. The other quantities are unchecked. No measured shift was compared for Lu.", "limits": "There is no silicon channel, gate metal or fixed charge, and the layer was put at the interface by hand. The potentials have no explicit long-range electrostatics. PET-MAD's energies favour large dipoles more than r²SCAN's do, so it probably exaggerates differences between layers. The slab's free faces can set its gap. The melt's height is fixed by an assumed volume for each oxide, which the added thickness mostly repeats.", "note": "This is one small glass. Its step scatters from glass to glass by 0.6 to 1.2 V, depending on the layer, so only the mean of many is a prediction. A state's shares are as the DFT code divides it among the atoms, and another division would give other shares.", "zero_of_the_shifts": "The blank only adds HfO₂ to HfO₂, which should shift nothing, yet its vacuum step lies 0.26 ± 0.05 V from that of the stack with no layer, for an unknown cause. So the zero of these shifts is unsure by about that much, and those from the blank were mostly more negative than the measured ones.", "threshold_shift_of_all_cells_V": {"mean": -0.294, "standard_error": 0.073, "cells": 128, "mean_from_the_stack_with_no_layer": -0.029}, "r2SCAN": {"vacuum_step_hafnia_less_silica_eV": -0.054, "slab_gap_eV": 3.843, "highest_filled_state_shares": {"Si": 0.0, "O": 0.95, "Hf": 0.04, "Lu": 0.0, "La": 0.0}, "lowest_empty_state_shares": {"Si": 0.09, "O": 0.52, "Hf": 0.02, "Lu": 0.18, "La": 0.2}, "threshold_shift_V": -1.49, "largest_force_left_eV_per_angstrom": 0.343, "dopants": {"La": {"effective_coordination_number": 6.34, "oxygen_bond_angstrom": 2.47, "share_of_its_oxygens_on_Si": 0.64, "share_of_its_oxygens_on_Hf": 0.36}, "Lu": {"effective_coordination_number": 5.28, "oxygen_bond_angstrom": 2.207, "share_of_its_oxygens_on_Si": 0.48, "share_of_its_oxygens_on_Hf": 0.56}}, "Si_O_Si_bridges": 41, "oxygens_on_one_Si": 14, "O_O_bonds": 0}, "structure_from_the_learned_potentials": {"cell_angstrom": [10.5, 10.5, 29.0], "elements": "Si O Si Si Si O O O O Si O O Si O O O O O Si O O Si O O Si Si O Si O Si O O O O Si O O Si O Si O O O Si Si O Si Si Si O Si O O O Si O O O O O O O O Si O O O O O Si O O Hf O Hf O O O O O O Hf O O O Hf Hf O Hf O O Hf Hf Hf O O Hf O Hf O O Hf Hf Hf O Hf O O O Hf O O Hf Hf Hf O O O O O O Hf O O Hf O O O O O O O O O O Hf O O Hf Hf O O O O Lu O Lu Lu La O O O O O O La O O Lu O Lu O Lu O", "tags": "00001001110001000001110011011001110110111000011011000011100110111100100022121212221221212222211121112112212222112212212112211122222111111211111111111111111111111111", "positions_angstrom": [[8.664, 9.329, 6.269], [10.185, 8.838, 6.208], [7.684, 6.596, 6.122], [7.259, 2.282, 8.548], [6.326, 1.084, 13.798], [2.057, 10.131, 6.19], [5.978, 1.662, 7.754], [0.788, 5.652, 12.489], [1.16, 8.986, 13.709], [2.749, 2.374, 9.158], [9.453, 3.037, 5.275], [3.985, 9.291, 7.665], [4.941, 5.082, 6.295], [9.989, 10.033, 9.617], [10.035, 4.465, 7.524], [1.264, 8.725, 8.254], [8.048, 9.364, 7.789], [1.68, 3.224, 8.321], [7.469, 8.053, 8.588], [1.42, 6.407, 18.683], [3.741, 7.371, 9.815], [1.964, 9.621, 12.462], [6.226, 5.941, 5.779], [8.746, 0.332, 5.659], [5.255, 4.388, 9.259], [4.491, 6.668, 11.127], [8.416, 2.32, 7.433], [8.519, 10.255, 10.268], [4.096, 3.258, 9.467], [5.539, 1.998, 6.208], [4.389, 0.881, 5.938], [8.889, 5.921, 11.557], [0.021, 7.471, 10.362], [7.775, 1.102, 9.684], [3.386, 0.126, 6.979], [1.999, 2.05, 10.553], [0.445, 4.946, 9.951], [2.026, 5.938, 6.143], [8.618, 9.976, 11.873], [4.927, 9.481, 11.725], [6.736, 3.65, 9.22], [6.88, 1.986, 5.286], [7.811, 8.13, 5.521], [4.512, 8.522, 8.966], [0.859, 4.606, 8.438], [1.733, 0.736, 12.72], [1.454, 2.27, 12.069], [1.22, 8.806, 6.632], [10.374, 6.005, 16.049], [5.383, 5.441, 10.494], [9.922, 4.499, 5.895], [8.8, 5.603, 5.5], [1.813, 5.718, 7.744], [5.887, 7.891, 8.448], [10.498, 5.984, 11.145], [10.402, 2.557, 12.422], [3.557, 9.368, 12.579], [4.932, 5.23, 7.899], [3.539, 5.602, 5.677], [1.631, 9.335, 10.911], [2.477, 3.123, 12.972], [0.9, 5.006, 5.379], [4.75, 9.728, 10.12], [0.618, 8.852, 9.745], [7.776, 8.68, 10.044], [5.573, 7.909, 11.664], [4.967, 3.49, 5.984], [1.839, 7.519, 5.89], [0.017, 7.59, 16.517], [8.409, 1.913, 5.862], [7.998, 6.759, 7.736], [3.024, 1.074, 8.223], [6.242, 5.251, 22.199], [7.354, 3.501, 21.908], [2.101, 0.797, 19.023], [10.075, 10.499, 21.711], [0.586, 1.487, 20.093], [7.684, 1.752, 23.722], [10.066, 4.979, 17.298], [4.875, 1.749, 23.674], [10.074, 3.494, 21.707], [3.578, 10.498, 23.298], [1.303, 8.587, 20.098], [2.106, 10.498, 21.906], [7.355, 0.003, 21.909], [0.092, 7.993, 18.61], [0.99, 1.748, 22.188], [9.162, 2.521, 15.807], [0.992, 8.748, 22.19], [2.433, 8.749, 23.72], [2.433, 1.751, 23.714], [8.83, 3.498, 23.296], [0.992, 5.247, 22.189], [8.878, 1.444, 19.891], [7.318, 5.815, 17.467], [6.163, 8.105, 16.767], [6.243, 8.753, 22.197], [9.106, 2.758, 18.502], [6.691, 7.043, 18.95], [6.706, 1.658, 20.081], [4.826, 0.001, 21.715], [3.003, 6.94, 19.8], [1.345, 9.269, 15.806], [8.829, 0.001, 23.298], [7.686, 5.25, 23.725], [10.187, 1.268, 16.984], [10.127, 1.749, 23.667], [4.876, 5.25, 23.673], [2.104, 6.998, 21.907], [6.239, 1.752, 22.198], [3.973, 4.302, 17.719], [7.099, 0.063, 14.798], [3.578, 6.998, 23.299], [3.576, 3.498, 23.298], [5.328, 0.187, 19.534], [10.073, 6.997, 21.707], [4.876, 8.748, 23.67], [4.56, 7.282, 18.602], [2.433, 5.248, 23.719], [8.817, 0.235, 18.395], [3.54, 9.754, 18.908], [8.832, 6.999, 23.298], [7.686, 8.755, 23.724], [0.915, 9.946, 17.798], [4.858, 3.792, 19.424], [3.248, 10.264, 15.894], [4.825, 6.999, 21.714], [10.128, 5.247, 23.664], [4.825, 3.499, 21.715], [2.105, 3.5, 21.902], [10.128, 8.744, 23.666], [5.772, 0.106, 12.516], [3.337, 5.063, 20.063], [0.948, 0.902, 15.338], [3.871, 1.831, 19.456], [5.01, 3.629, 16.014], [1.443, 2.164, 17.7], [7.354, 7.002, 21.914], [4.253, 8.914, 17.159], [8.133, 3.97, 17.086], [5.727, 0.036, 17.617], [6.224, 8.892, 20.006], [6.981, 4.162, 15.34], [5.12, 1.9, 14.57], [1.872, 4.326, 17.337], [8.631, 7.819, 18.838], [2.903, 1.5, 14.637], [7.537, 9.771, 16.751], [8.667, 4.23, 13.406], [7.48, 2.076, 13.219], [2.685, 7.936, 16.484], [3.58, 6.233, 12.31], [4.618, 5.348, 15.092], [1.334, 5.479, 15.534], [6.21, 5.311, 19.991], [9.433, 0.682, 13.82], [2.988, 3.3, 15.624], [9.188, 5.72, 15.012], [7.898, 7.762, 12.087], [7.242, 7.148, 13.814], [2.608, 5.119, 13.808], [9.522, 10.063, 15.91], [6.476, 6.353, 15.489], [6.256, 3.293, 17.741]]}, "structure_after_r2SCAN": {"cell_angstrom": [10.5, 10.5, 29.0], "elements": "Si O Si Si Si O O O O Si O O Si O O O O O Si O O Si O O Si Si O Si O Si O O O O Si O O Si O Si O O O Si Si O Si Si Si O Si O O O Si O O O O O O O O Si O O O O O Si O O Hf O Hf O O O O O O Hf O O O Hf Hf O Hf O O Hf Hf Hf O O Hf O Hf O O Hf Hf Hf O Hf O O O Hf O O Hf Hf Hf O O O O O O Hf O O Hf O O O O O O O O O O Hf O O Hf Hf O O O O Lu O Lu Lu La O O O O O O La O O Lu O Lu O Lu O", "tags": "00001001110001000001110011011001110110111000011011000011100110111100100022121212221221212222211121112112212222112212212112211122222111111211111111111111111111111111", "positions_angstrom": [[8.664, 9.329, 6.269], [10.185, 8.838, 6.208], [7.684, 6.596, 6.122], [7.259, 2.282, 8.548], [6.419, 1.239, 13.551], [2.057, 10.131, 6.19], [5.978, 1.662, 7.754], [0.807, 5.587, 12.436], [1.109, 8.982, 13.456], [2.784, 2.386, 9.117], [9.453, 3.037, 5.275], [3.985, 9.291, 7.665], [4.941, 5.082, 6.295], [9.996, 10.043, 9.579], [10.035, 4.465, 7.524], [1.264, 8.725, 8.254], [8.048, 9.364, 7.789], [1.68, 3.224, 8.321], [7.469, 8.053, 8.588], [1.416, 6.318, 18.329], [3.76, 7.366, 9.804], [2.057, 9.62, 12.336], [6.226, 5.941, 5.779], [8.746, 0.332, 5.659], [5.276, 4.394, 9.251], [4.54, 6.674, 11.097], [8.416, 2.32, 7.433], [8.515, 10.24, 10.2], [4.124, 3.263, 9.435], [5.539, 1.998, 6.208], [4.389, 0.881, 5.938], [8.892, 6.017, 11.614], [0.072, 7.526, 10.41], [7.765, 1.093, 9.649], [3.386, 0.126, 6.979], [2.044, 1.983, 10.464], [0.385, 4.994, 9.919], [2.026, 5.938, 6.143], [8.612, 9.987, 11.797], [4.986, 9.461, 11.703], [6.755, 3.665, 9.191], [6.88, 1.986, 5.286], [7.811, 8.13, 5.521], [4.512, 8.522, 8.966], [0.859, 4.606, 8.438], [1.972, 0.733, 12.624], [1.591, 2.233, 11.978], [1.22, 8.806, 6.632], [10.309, 5.97, 15.797], [5.42, 5.444, 10.476], [9.922, 4.499, 5.895], [8.8, 5.603, 5.5], [1.813, 5.718, 7.744], [5.887, 7.891, 8.448], [10.491, 6.028, 11.147], [10.528, 2.466, 12.268], [3.617, 9.254, 12.522], [4.932, 5.23, 7.899], [3.539, 5.602, 5.677], [1.739, 9.429, 10.772], [2.582, 3.151, 12.81], [0.9, 5.006, 5.379], [4.8, 9.706, 10.103], [0.64, 8.884, 9.736], [7.81, 8.649, 10.041], [5.655, 7.881, 11.679], [4.967, 3.49, 5.984], [1.839, 7.519, 5.89], [0.016, 7.541, 16.27], [8.409, 1.913, 5.862], [7.998, 6.759, 7.736], [3.024, 1.074, 8.223], [6.307, 5.151, 21.807], [7.419, 3.401, 21.516], [2.229, 0.715, 18.675], [10.14, 10.399, 21.319], [0.665, 1.349, 19.704], [7.75, 1.652, 23.33], [10.0, 4.888, 16.992], [4.941, 1.649, 23.282], [10.139, 3.394, 21.315], [3.643, 10.398, 22.906], [1.392, 8.493, 19.737], [2.171, 10.398, 21.514], [7.421, -0.097, 21.517], [0.087, 7.911, 18.327], [1.056, 1.648, 21.796], [9.312, 2.452, 15.498], [1.057, 8.648, 21.798], [2.499, 8.649, 23.328], [2.498, 1.651, 23.322], [8.895, 3.398, 22.904], [1.057, 5.147, 21.797], [8.942, 1.092, 19.598], [7.366, 5.621, 17.183], [6.233, 7.854, 16.599], [6.308, 8.653, 21.805], [9.154, 2.454, 18.171], [6.718, 6.939, 18.612], [6.834, 1.487, 19.698], [4.891, -0.099, 21.323], [3.0, 6.834, 19.473], [1.41, 9.216, 15.55], [8.894, -0.099, 22.906], [7.752, 5.15, 23.333], [10.261, 1.17, 16.769], [10.193, 1.649, 23.275], [4.942, 5.15, 23.281], [2.17, 6.898, 21.515], [6.305, 1.652, 21.806], [4.066, 4.366, 17.39], [7.261, 0.365, 14.605], [3.644, 6.898, 22.907], [3.641, 3.398, 22.906], [5.448, 0.077, 19.093], [10.138, 6.897, 21.315], [4.941, 8.648, 23.278], [4.544, 7.175, 18.305], [2.498, 5.148, 23.327], [8.945, -0.093, 18.11], [3.633, 9.658, 18.544], [8.897, 6.899, 22.906], [7.751, 8.655, 23.332], [1.018, 9.888, 17.496], [4.878, 3.714, 19.075], [3.31, 10.195, 15.648], [4.89, 6.899, 21.322], [10.193, 5.147, 23.272], [4.89, 3.399, 21.323], [2.17, 3.4, 21.51], [10.193, 8.644, 23.274], [5.815, 0.124, 12.417], [3.268, 4.934, 19.693], [1.03, 0.869, 15.103], [4.001, 1.734, 19.068], [5.126, 3.714, 15.722], [1.566, 2.111, 17.377], [7.419, 6.902, 21.522], [4.313, 8.728, 16.848], [8.176, 3.756, 16.858], [5.839, -0.194, 17.197], [6.295, 8.79, 19.641], [7.161, 4.052, 15.057], [5.18, 2.011, 14.295], [1.92, 4.309, 17.115], [8.678, 7.57, 18.599], [2.986, 1.52, 14.547], [7.61, 9.499, 16.159], [8.927, 4.043, 13.258], [7.522, 2.179, 12.833], [2.741, 7.812, 16.071], [3.582, 6.267, 12.234], [4.902, 5.437, 14.773], [1.242, 5.391, 15.288], [6.224, 5.192, 19.636], [9.556, 0.644, 13.647], [3.087, 3.439, 15.347], [9.094, 5.868, 14.728], [7.947, 7.9, 12.226], [7.537, 8.072, 14.171], [2.687, 5.101, 13.722], [9.651, 9.98, 15.634], [6.866, 6.318, 15.22], [6.273, 3.154, 17.437]]}, "run_times": ["melt and quench of 2 cells with the learned potential PET-MAD, 64 runs (164 atoms): 2,063 to 4,478 s each on 4 vCPUs (AMD EPYC, Intel Xeon).", "r²SCAN relaxation, 128 runs (164 atoms): 134 to 1,118 s each on 16 vCPUs (AMD EPYC, Intel Xeon).", "HSE06 single point, 4 runs (164 atoms): 460 to 933 s each on 16 vCPUs (AMD EPYC, Intel Xeon)."]}